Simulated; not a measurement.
{"formula": "PdPtBi", "space_group": "C2/m", "property": "plasma frequency and Fermi velocity", "method": {"name": "r²SCAN", "program": "The DFT code and BoltzTraP2 26.3.1", "known_error": "In our tests on 28 metals, its plasma frequencies missed the measured ones by 13% in the median and were mostly too high, most of all in the magnets Fe and FeSn, at 1.7 and 2.6 times the measured."}, "notes": ["BoltzTraP2 interpolated the bands from 466 irreducible k-points. The sums over the Fermi surface are at 300 K, without spin–orbit coupling. The plasma frequency is Drude's, unscreened. All electrons are taken to have one mean free path λ, which isn't calculated. Correlations that make electrons heavier are left out."], "structure": {"cell": {"a": 9.124, "b": 4.025, "c": 6.864, "beta": 104.48}, "sites": [["Pd", "4i", 0.0955, 0, 0.2046], ["Pt", "4i", 0.3737, 0, 0.076], ["Bi", "4i", 0.1777, 0, 0.6727]], "relaxed_in": "r²SCAN", "starting_structure": "a calculated one from the Alexandria database"}, "values": {"plasma_frequency_eV": 4.77, "rms_fermi_velocity_1e5_m_per_s": 6.35, "resistivity_times_mean_free_path_1e-16_ohm_m2": 14.4, "lowest_plasma_frequency_eV": 3.85, "highest_plasma_frequency_eV": 5.4, "resistivity_times_mean_free_path_along_best_axis_1e-16_ohm_m2": 11.5, "resistivity_times_mean_free_path_along_worst_axis_1e-16_ohm_m2": 21.7}, "ground_state": {"method": "r²SCAN", "program": "dft", "energy_above_hull_meV_per_atom": 43, "magnetic_order": "none"}, "notes_on_the_results": {"notes": ["The plasma frequency is 5.40 eV at 2° from the normal to the bc plane, 4.93 along b and 3.85 at 2° from c, with a root mean square of 4.77. On their own k-mesh, these sums have 0.44 states per eV and atom at the Fermi level.", "The resistivity times λ is 11.5 × 10⁻¹⁶ Ω m² normal to the bc plane, 13.3 along b and 21.7 along c, with a harmonic mean of 14.4."]}, "run_times": {"this_property": ["r²SCAN single point with band energies (6 atoms, 400 k-points, bands at 160 k-points): 34 s on 4 vCPUs (Intel Xeon).", "r²SCAN single point with band energies, 2 runs (6 atoms, 400 k-points): 8 s (bands at 466 k-points) and 9 s (bands at 320 k-points) on 16 vCPUs.", "BoltzTraP2, band interpolation and Boltzmann transport, 2 runs (6 atoms, 4 bands): 5 s (466 irreducible k-points) and 6 s (160 irreducible k-points) on 4 vCPUs (AMD EPYC).", "Together these used 7.5 vCPU-minutes."]}}